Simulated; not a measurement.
{"formula": "Li2CdSiS4", "space_group": "Pmn2_1", "property": "point defect", "of": {"defect": "Ni on Li's site"}, "method": {"name": "DD-RSH-CAM supercell at one k-point, with the atoms held where r²SCAN left them after a search in PBEsol, and corrected for its size", "program": "VASP 6.6.1, with our DFT code for the band gap and the permittivities, and pydefect 0.10.1 for the correction", "known_error": "Only four levels of V to Ni in semiconductors were checked, which were 0.5 eV from measured ones on average and up to 1.2."}, "notes": ["Charges from +3 to −1 were calculated, in a supercell of 64 atoms whose images lie 12.0 Å apart. There, at one mean-value k-point, away from Γ, VASP relaxed 23 defect structures with PBEsol, and then, with r²SCAN, the best at each charge that the defect held. A relaxation stops, often at its first step in the second functional, once it is predicted to gain under 4 meV more in the first or 8 meV in the second, and that gain is counted. One that runs out of steps may have up to 50 meV left. The size correction (after Kumagai and Oba) uses a static permittivity of 6.3 to 8.1 by axis.", "VASP then ran DD-RSH-CAM on six of the defect's structures and on the perfect cell, with the atoms held. Those are the states that were stable in r²SCAN or might become so, with any other spin that lay lowest in PBEsol but that neither of the two could hold, and the hybrid hasn't tested any other charge. The valence-band top is the perfect cell's highest level, moved by r²SCAN's step from its k-point to the true top, and the gap of 4.8 eV is DD-RSH-CAM's by our DFT code. DD-RSH-CAM's share of exact exchange falls from 100% at short range to 23% at long range, which is the inverse of the crystal's electronic permittivity, and is half way between at 0.4 Å.", "Where Ni has a partly filled d or f shell, its levels are less sure, since its structures and spins come from semilocal functionals, and a hybrid too can misplace such a shell.", "Only the nearest neighbours are listed, so longer bonds may be left out.", "The remaining notes are on the crystal's structure and ground state.", "The gap in r²SCAN is typically 20 to 30% too narrow, by our tests."], "caution": "Some of these results are doubtful; see the notes after them.", "structure": {"cell": {"a": 7.662, "b": 6.801, "c": 6.342}, "sites": [["Li", "4b", 0.2457, 0.1702, 0], ["Cd", "2a", 0, 0.3554, 0.4998], ["Si", "2a", 0, 0.6756, 1.0006], ["S", "2a", 0, 0.3761, 0.903], ["S", "2a", 0, 0.6947, 0.3361], ["S", "4b", 0.223, 0.8282, 0.8825]], "relaxed_in": "r²SCAN", "starting_structure": "a calculated one from the Open Quantum Materials Database"}, "values": {"host_band_gap_eV": 4.77, "stable_charges": [1, 0], "transition_levels": [{"charges": "+1/0", "above_valence_band_eV": 3.63, "below_conduction_band_eV": 1.13}]}, "ground_state": {"method": "r²SCAN", "program": "our DFT code", "energy_above_hull_meV_per_atom": 0, "magnetic_order": "none"}, "notes_on_the_results": {"notes": ["As the Fermi level rises through the gap, the defect's charge goes from +1 to 0. (+1/0) lies 3.63 eV above the valence-band top and 1.13 eV below the conduction-band bottom. No negative state was found to be stable in the gap.", "Counting from the valence-band top, the study from r²SCAN's energies, in HSE06's gap of 3.9 eV, has (+2/+1) at 0.04 eV; (+1/0) at 1.88 eV; (0/−1) at 3.45 eV. That puts (+2/+1) 3.83 eV, (+1/0) 1.98 eV and (0/−1) 0.42 eV below HSE06's conduction-band bottom.", "At a charge of +1, with two unpaired electrons and 97% of the atoms' spin on one Ni, it has 4 S at 2.29 to 2.34 Å, where Li had 4 S at 2.39 to 2.45 Å. At a charge of 0, with one unpaired electron and 98% of the atoms' spin on one Ni, it has 4 S at 2.28 to 2.35 Å, where Li had 4 S at 2.39 to 2.45 Å.", "At a charge of +1, DD-RSH-CAM leaves a force of 0.8 eV/Å, net of any in the perfect cell, on an atom, so that state might gain up to some tenths of an eV by relaxing."]}, "run_times": {"this_property": ["Our DFT code, r²SCAN DFPT permittivity and Born charges with their ground state (16 atoms, 36 k-points, further k-points of its own for the field's response): 35 s on 16 vCPUs (AMD EPYC).", "Our DFT code, RPA@r²SCAN dielectric matrix at one q-point with its ground state (16 atoms, 2 k-points, 1,379 empty bands, 150 eV screening cutoff): 84 s on 16 vCPUs (Intel Xeon).", "Our DFT code, DD-RSH-CAM single point (16 atoms, 3×3×3 k-mesh): 30 s on 16 vCPUs (AMD EPYC).", "Our DFT code, DD-RSH-CAM's screened stand-in single point with band energies (16 atoms, 3×3×3 k-mesh, bands at 2 k-points): 76 s on 16 vCPUs (Intel Xeon).", "Our DFT code, r²SCAN single point (16 atoms, 36 k-points): 9 s on 4 vCPUs (AMD EPYC 9R45).", "Our DFT code, HSE06 single point with band energies (16 atoms, 3×3×3 k-mesh, bands at 2 k-points): 56 s on 16 vCPUs (AMD EPYC).", "Our DFT code, r²SCAN single point with band energies (16 atoms, 64 k-points, bands at 4 k-points): 23 s on 4 vCPUs (AMD EPYC).", "Our DFT code, r²SCAN DFPT Γ-point phonons, permittivity and Born charges with their ground state (16 atoms, 36 k-points, further k-points of its own for the field's response): 6 s on one H100 GPU.", "pydefect, finite-size charge corrections, 30 runs: 1 to 3 s each on 4 vCPUs, summing to 59 s.", "Its runs, timed or not, include those on the perfect crystal, and the semilocal search for the defect's structures."]}}